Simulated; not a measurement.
{"formula": "La4N2S3", "space_group": "Pnnm", "property": "Seebeck coefficient against doping and temperature", "of": {"carriers": "holes"}, "method": {"name": "Boltzmann equation at a constant relaxation time, on r²SCAN's bands with spin–orbit coupling", "program": "The DFT code and BoltzTraP2 26.3.1", "known_error": "In our only tests with gaps over 1 eV in r²SCAN, on three oxides and TiCoSb, whose gaps reach 2.2 eV, it fell short of all 14 measured coefficients, typically by a third. Our checks add no k-points between the lines that a note describes, so a value can occasionally be off by several times what they show, above all where many bands cross near an edge, as in a supercell."}, "notes": ["Each mass is that of one parabolic band with as many holes and the same conductivity or Seebeck coefficient.", "While one sign of carrier conducts, the coefficient depends on how the relaxation time changes with energy, and not on its length. The second set of values has scattering in proportion to the density of states, which in doped crystals missed measurements by more, nearly always falling short, and sometimes had the wrong sign.", "The highest power factor is sought among the dopings of 10¹⁷ to 10²¹ per cm³ that give the coefficient the carriers' own sign, and leave the Fermi level within 0.5 eV of the gap.", "Doping only moves the Fermi level in the static crystal's bands, which is crude at 10²¹ per cm³. Phonon drag and polarons are left out, and whether the crystal can be so doped or so heated isn't calculated.", "The remaining notes are on the crystal's structure and ground state.", "The gap in r²SCAN is typically 20 to 30% too narrow, by our tests."], "caution": "Some of these results are doubtful; see the notes after them.", "values": {"net_doping_per_cm3": [1e+18, 1e+19, 1e+20, 1e+21], "seebeck_coefficient_microvolt_per_K": {"300 K": [576, 377, 182, 39], "600 K": [644, 445, 249, 83], "900 K": [688, 493, 297, 120]}, "seebeck_coefficient_with_scattering_by_density_of_states_microvolt_per_K": {"300 K": [555, 357, 165, -1], "600 K": [613, 414, 216, 34], "900 K": [643, 451, 252, 64]}, "seebeck_coefficient_by_axis_microvolt_per_K": {"a": {"300 K": [571, 373, 176, 11], "600 K": [627, 428, 230, 53], "900 K": [667, 472, 275, 102]}, "b": {"300 K": [null, null, null, 132], "600 K": [null, null, 328, null], "900 K": [null, null, null, null]}, "c": {"300 K": [580, 382, 188, 55], "600 K": [657, 459, 263, 96], "900 K": [702, 506, 309, 126]}}, "conductivity_over_relaxation_time_1e18_per_ohm_m_s": {"300 K": [0.021, 0.21, 2.0, 14], "600 K": [0.018, 0.18, 1.8, 13], "900 K": [0.015, 0.15, 1.5, 12]}, "conductivity_over_relaxation_time_by_axis_1e18_per_ohm_m_s": {"a": {"300 K": [0.031, 0.31, 3.0, 16], "600 K": [0.025, 0.25, 2.4, 14], "900 K": [0.019, 0.19, 1.8, 12]}, "b": {"300 K": [null, null, null, 0.31], "600 K": [null, null, 0.027, null], "900 K": [null, null, null, null]}, "c": {"300 K": [0.032, 0.32, 3.1, 27], "600 K": [0.029, 0.29, 2.9, 25], "900 K": [0.026, 0.26, 2.6, 22]}}, "undoped_seebeck_coefficient_microvolt_per_K": {"900 K": -231}, "undoped_seebeck_coefficient_with_scattering_by_density_of_states_microvolt_per_K": {"900 K": -469}, "undoped_seebeck_coefficient_by_axis_microvolt_per_K": {"a": {"900 K": -333}, "b": {"900 K": -861}, "c": {"900 K": 104}}, "undoped_conductivity_over_relaxation_time_1e18_per_ohm_m_s": {"900 K": 0.0012}, "undoped_conductivity_over_relaxation_time_by_axis_1e18_per_ohm_m_s": {"a": {"900 K": 0.0018}, "b": {"900 K": 0.00049}, "c": {"900 K": 0.0015}}, "undoped_carriers_of_each_sign_per_cm3": {"900 K": 3.1e+16}, "fermi_level_below_the_valence_band_top_eV": {"300 K": [-0.11, -0.05, 0.02, 0.18], "600 K": [-0.28, -0.16, -0.03, 0.16], "900 K": [-0.46, -0.29, -0.1, 0.13]}, "conductivity_mass_in_electron_masses": {"300 K": [1.3, 1.3, 1.4, 2.0], "600 K": [1.6, 1.6, 1.6, 2.2], "900 K": [1.9, 1.9, 1.9, 2.4]}, "seebeck_mass_in_electron_masses": {"300 K": [1.9, 1.9, 1.8, 1.3], "600 K": [1.6, 1.6, 1.6, 1.4], "900 K": [1.5, 1.5, 1.5, 1.5]}, "highest_power_factor_over_relaxation_time_1e10_W_per_m_K2_s": {"300 K": 6.8, "600 K": 13, "900 K": 18}, "doping_at_that_power_factor_per_cm3": {"300 K": 1e+20, "600 K": 3e+20, "900 K": 5e+20}, "seebeck_coefficient_at_that_power_factor_microvolt_per_K": {"300 K": 169, "600 K": 170, "900 K": 170}, "gap_of_these_bands_eV": 1.41}, "structure": {"cell": {"a": 6.719, "b": 15.664, "c": 4.087}, "sites": [["La", "4g", 0.2197, 0.4349, 0], ["La", "4g", 0.2713, 0.1555, 0], ["N", "4g", 0.1271, 0.5831, 0], ["S", "2a", 0, 0, 0], ["S", "4g", 0.2892, 0.7985, 0]], "relaxed_in": "r²SCAN", "starting_structure": "a calculated one from the Materials Project"}, "ground_state": {"method": "r²SCAN", "program": "dft", "energy_above_hull_meV_per_atom": 0, "magnetic_order": "none"}, "notes_on_the_results": {"notes": ["The bands have a gap of 1.41 eV, against a gap of 1.42 eV without spin–orbit coupling. r²SCAN puts empty f bands too low and filled ones too high, so these results would be unreliable if the narrow f bands of La lay near a band edge, which this calculation doesn't tell.", "The sums count the calculated bands' states within 1.2 eV of the band edges, with BoltzTraP2's limit on the Fermi function's argument (fd._FD_XMAX) set to 60. For the second set, our script finds the mean squared velocity at each energy in bins of 0.005 meV, on up to eight randomly shifted k-meshes.", "BoltzTraP2 interpolated the bands from 378 k-points that symmetry leaves distinct, and misses further points near the edges by about 1 meV. The crystal's lattice planes lie up to 15.7 Å apart, so each k-point near a band edge was put on a line of 16 across the zone, at right angles to those planes. As a check, the sums were repeated with lines of half as many, and with a Fourier series that is smoother from one line to the next, each time with other random shifts. That changes the given tables of Seebeck coefficients and conductivities by 5% or less, with a coefficient's size taken as at least 86 μV/K and at most 500. Any that it changes by over 5%, or doesn't give, is null, as is an axis's coefficient wherever its conductivity is. So is any mass or power factor that rests on one, or itself changes by over 10%, or whose best doping isn't settled.", "The undoped values hang on the gap, and the coefficient above all on the assumption that electrons and holes have the same relaxation time. At 900 K they hold only for a perfect crystal, since a real one's defects can outnumber so few carriers. At 300 and 600 K so few carriers cross the gap that they aren't given.", "The values without an axis are for grains of all orientations side by side. It can conduct under 5% as well along b as it does at best, so the coefficient there is of little use, and a few carriers of the other sign can set it."]}, "run_times": {"this_property": ["r²SCAN+SOC single point with band energies, 5 runs (18 atoms, 24 k-points): from 16 s (bands at 4 k-points) to 4.5 min (bands at 147 k-points) on 16 vCPUs, summing to 11 min.", "BoltzTraP2, band interpolation and Boltzmann transport, 3 runs (18 atoms, 14 bands): from 10 s (209 irreducible k-points) to 21 s (378 irreducible k-points) on 4 vCPUs (AMD EPYC), summing to 45 s.", "Together these used 3.1 vCPU-hours."]}}